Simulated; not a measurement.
{"formula": "Zr2CrPt9", "space_group": "P4/mmm", "property": "orbital make-up of the electronic states", "method": {"name": "r²SCAN, with Löwdin's projections of the states", "program": "our DFT code", "known_error": "In our tests on 61 crystals, our DFT code and VASP agreed within 0.05 eV on a centre and 1 point on a share nine times in ten, but another choice of orbitals often changes a share by 10 to 60% of itself, and typically moves a centre by 0.1 eV, or by 0.3 for an early metal's d and 0.7 for a metal's p."}, "notes": ["Our DFT code projects the states on free atoms' orbitals, made orthogonal by Löwdin's method, and our own script averages over energy, so counts and shares are approximate.", "A shell's centre is the mean energy of the middle 80% of its filled states, over all its element's atoms, and its marks are the means around their 10% and 90% points. Its count includes its share of the bonds, so a formally empty shell has one too.", "Energies are from the Fermi level, and states are counted down to −12 eV, or −17 for Zr 4d and Cr 3d. A shell may have gaps between its marks, so its centre is a mean and needn't be a level. Weight in a distant band can pull a mark far out, and the centre too.", "Densities of states are of both spins, and are converged to about 5%, except beside narrow peaks and in dips. Those at the Fermi level are averaged over about 0.1 eV, so beside a steep edge they take in its tail.", "The rest of the states lies in shells that aren't named, such as most elements' outer s, or in no orbital, as between the atoms. Most metals' empty p shells aren't projected on, so their neighbours' counts and shares take in part of that weight.", "These states are calculated without spin–orbit coupling, which would split Pt 5d.", "The remaining notes are on the crystal's structure and ground state.", "r²SCAN puts the magnetic metals Cr, Fe and Co too low in energy beside many of their compounds, so one that has been made can seem unstable, most of all where that element is among its competing phases.", "r²SCAN can give a metal moments that are too large, or that the real one lacks, and can choose the wrong order."], "caution": "The crystal's structure or ground state is in some doubt; see the notes after the results.", "values": {"filled_shells": {"Zr 4d": {"electrons_per_atom": 2.9, "centre_eV": -3.8, "lower_mark_eV": -6.4, "upper_mark_eV": -1.0}, "Cr 3d": {"electrons_per_atom": 4.8, "centre_eV": -1.72, "lower_mark_eV": -4.9, "upper_mark_eV": -0.2}, "Pt 5d": {"electrons_per_atom": 8.9, "centre_eV": -3.59, "lower_mark_eV": -5.8, "upper_mark_eV": -1.2}}, "states_at_the_fermi_level_per_eV_per_atom": 0.68, "mean_states_per_eV_per_atom_in_ranges_from_the_fermi_level": {"−1.5 to 0 eV": 0.86, "−0.3 to 0 eV": 0.93, "0 to 0.3 eV": 0.45, "0 to 1.5 eV": 0.3}, "shares_at_the_fermi_level_percent": {"Pt 5d": 67, "Cr 3d": 19, "Zr 4d": 5, "the rest": 9}, "states_at_the_fermi_level_per_eV_per_atom_of_its_element": {"Zr 4d": 0.2, "Cr 3d": 1.53, "Pt 5d": 0.6}}, "structure": {"cell": {"a": 3.987, "c": 11.954}, "sites": [["Zr", "2g", 0, 0, 0.3277], ["Cr", "1a", 0, 0, 0], ["Pt", "1c", 0.5, 0.5, 0], ["Pt", "2e", 0, 0.5, 0.5], ["Pt", "2h", 0.5, 0.5, 0.332], ["Pt", "4i", 0, 0.5, 0.1636]], "relaxed_in": "r²SCAN", "starting_structure": "a calculated one from the Alexandria database"}, "ground_state": {"method": "r²SCAN", "program": "our DFT code", "energy_above_hull_meV_per_atom": 8, "magnetic_order": "ferromagnetic", "kind_of_order_is_decided_in_this_method": false}, "notes_on_the_results": {"notes": ["Within 1.5 eV of the Fermi level the density of states, per eV and atom and averaged over about 0.1 eV, is highest (1.09) at −1.45 eV. Within 1.5 eV of the Fermi level it is lowest (0.095) at +1.00 eV.", "The remaining notes are on the crystal's structure and ground state.", "The magnetic order is undecided, since the lowest states are too close to rank with confidence."]}, "run_times": {"this_property": ["Our DFT code, r²SCAN single point with density of states, 2 runs (12 atoms, 1,734-point k-mesh for the density of states, spin-polarised): 58 s (243 k-points) and 2.1 min (980 k-points) on 16 vCPUs (Intel Xeon)."]}}